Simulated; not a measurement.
{"molecule": "Y(vinyl)Cl2", "what": "How dichloro(vinyl)yttrium ionises, takes up an electron and breaks into ions, in the gas", "formula": "C2H3Cl2Y", "ligands": {"vinyl": "vinyl"}, "about": "Each species is calculated as one molecule in vacuum, in its lowest form found. Molecules are chosen to fill series, and some have never been made.", "note": "Y(vinyl)Cl2 has 1 further Y–C contact at a bonding distance (2.60 Å) and 1 further Y–H contact at a bonding distance (2.30 Å).", "series": ["The ions of M(vinyl)Cl2, in the gas", "The ions of YCl2X, in the gas", "The ions of Y(vinyl)₃₋ₙClₙ, in the gas", "Ions by the loss of vinyl from M(vinyl)Cl2, in the gas", "Ions by the loss of X from YCl2X, in the gas", "Ions by the loss of Cl from M(vinyl)Cl2, in the gas", "Ions by the loss of Cl from YCl2X, in the gas"], "method": {"program": "PySCF 2.15.1, with density fitting. Our own code converges most of its orbitals, by direct minimisation, moves the atoms, and does some of its sums in a faster order.", "structures": "Relaxed in ωB97X-D3(BJ) and def2-TZVP (def2-SVP on C and H past 12 atoms), with core potentials beyond Kr, and with diffuse s and p functions for an anion. Differences of its forces gave the harmonic vibrations. Hirshfeld's charges and spins rest on spherical, spin-restricted Hartree–Fock atoms in their ground configurations, with fractional fillings.", "search": "A neutral's shapes, conformers and spins were searched with the learned potential OrbMol-v2, and then with DFT. Each ion was relaxed in its likely spins, first in def2-SVP, from the neutral's structure, from forms that the potential proposed and, with up to 8 atoms, from stretched and bent ones. It's the lowest form that any start reached, even if its bonds changed. Other isomers weren't searched for, and may lie lower. For Y(vinyl)Cl and Y(vinyl)Cl⁻, a low form with other bonds that the search had passed over was then tried in ωB97M-V. Whatever its spin, such a further form is given only if, with the shared terms, it's over 0.05 eV below the first in ωB97M-V, and below it in another functional too.", "energies": "Differences of single points on those structures, with all electrons and scalar relativity (X2C), in x2c-TZVPPall with diffuse s, p and d functions (on H, x2c-TZVPall with a diffuse s). Each electronic state is the lowest found in ωB97X-D3(BJ), and the other methods start from it. Open shells are unrestricted, and so is a singlet where that was found to lower it. The main method is ωB97M-V, whose VV10 term is added after convergence, and B2GP-PLYP is a double hybrid. Each species has the spin that is lowest in ωB97M-V, unless all three other functionals put another lower. PBE0, and r²SCAN more so, tend to spread a hole or an extra electron too widely, which makes such ions too stable. An anion counts only if it holds its electron, in ωB97M-V and at its own structure, since the energy of one that doesn't depends on the basis.", "CCSD(T)": "On BHandHLYP's determinant of the same state, in x2c-QZVPPall with diffuse s to f functions (on H, x2c-TZVPPall with diffuse s and p). The empty orbitals are cut to the natural ones with fillings over about 10⁻⁴, and MP2 adds the rest. The valence is correlated, with the outer core of groups 1 to 12 and the filled d shell of groups 13 and 14. It isn't extrapolated to a complete basis.", "shared_terms": "Every method's value includes the same spin–orbit shift, from two-component X2C with Boettger's screening, in a split-valence basis, with 30% exact and 70% non-collinear Slater exchange, whose spin part is scaled where a transition metal's spin would otherwise change. In tests that scaling itself lowered a state by up to 0.14 eV (2% of an ionisation energy), and which states had it isn't recorded. The shift can also miss much of a degenerate level's lowering, which matters most in small radicals of heavy metals. Adiabatic values and thresholds are for 0 K, with the same unscaled zero-point energies. Vertical ones have none. An affinity is positive where the anion lies below the neutral.", "neutrals_whose_search_was_refined_in_PBE0-D3(BJ)_in_dft": ["Y(vinyl)Cl2", "YCl2", "C2H3"]}, "checks_against_measurements": ["On 24 measured vertical ionisation energies of transition metals' compounds (d⁰ and d¹⁰ halides and oxides, metallocenes and two carbonyls), ωB97M-V is off by a mean of 0.22 eV (2.3%), which passes the limit of 5% that was set beforehand, as do its trends. It had no case like this one, so this counts as unchecked.", "On 23 measured adiabatic ionisation energies of transition metals' compounds (small oxides, carbonyls, Cp compounds and three monofluorides), ωB97M-V is off by a mean of 0.22 eV (2.9%), which passes the limit of 5% that was set beforehand, as do its trends. It had no case like this one, so this counts as unchecked.", "On 36 measured adiabatic electron affinities of transition metals' compounds (mostly oxides and carbonyls, with only two halides), ωB97M-V is off by a mean of 0.20 eV (9.8%), which passes the limit of 12% that was set beforehand, as do its trends. It had no case like this one, so this counts as unchecked.", "On 14 measured vertical detachment energies (two thirds of them of metal halides' closed-shell anions), ωB97M-V is off by a mean of 0.13 eV (2.7%), but that is too few to judge. It gave no value for 1 more. Its mean signed error is -2.0%, and its largest is 0.22 eV. Its differences between related molecules are 17% off, and 5 of the 5 that are clearly not zero have the right sign. The other methods' mean errors are PBE0-D3(BJ) 11.1% on 14, r²SCAN-D4 15.0% on 14, B2GP-PLYP-D3(BJ) 5.4% on 14, CCSD(T) 1.2% on 14.", "On 16 measured thresholds of dissociative ionisation (of halomethanes, three hydrides and three carbonyls), ωB97M-V is off by a mean of 0.25 eV (2.1%), which passes the limit of 3% that was set beforehand, as do its trends. It had no case like this one, so this counts as unchecked.", "Vertical affinities and the other thresholds have no check of their own."], "check_of_the_search": "120 of these molecules, of up to 25 atoms, were drawn at random and calculated again from other starts, with twice the search. Of 63 main-group ones, 59 kept their ionisation energies and adiabatic affinity within 0.05 eV (about 0.5% of an ionisation energy), and in 1 a value changed by over 0.2 eV or only one search found the ion. Of 57 with a transition metal, 54 kept their ionisation energies and adiabatic affinity within 0.05 eV (about 0.5% of an ionisation energy), and in none a value changed by over 0.2 eV or only one search found the ion.", "check_in_a_second_code": "Psi4 1.11 repeated ωB97M-V's single points for 56 small molecules drawn at random, from its own first guess and with no search for the electronic state. Of 99 adiabatic ionisation energies and affinities, 88 agree within 0.02 eV (about 0.2% of an ionisation energy, or 1% of an affinity), and 9 differ by over 0.1 eV. In 8 of those Psi4's total energies are the higher, as they would be if it stopped in a higher state. The median difference is 0.3 meV. ", "ionisation": {"vertical_ionisation_energy": {"eV": {"ωB97M-V": 9.99, "PBE0-D3(BJ)": 9.73, "r²SCAN-D4": 9.51, "B2GP-PLYP-D3(BJ)": 9.91, "CCSD(T)": 9.92}, "agreement": "They agree on its sign, and span 0.48 eV (5% of ωB97M-V's).", "of_which_eV": {"spin–orbit": 0.0}}, "adiabatic_ionisation_energy": {"the_ion_is": "rearranged", "eV": {"ωB97M-V": 8.74, "PBE0-D3(BJ)": 8.57, "r²SCAN-D4": 8.48, "B2GP-PLYP-D3(BJ)": 8.69, "CCSD(T)": 8.79}, "agreement": "They agree on its sign, and span 0.31 eV (4% of ωB97M-V's).", "of_which_eV": {"zero-point": -0.04, "spin–orbit": 0.0}}, "the_ion's_relaxation_from_the_neutral's_structure_in_ωB97M-V_eV": -1.21, "the_orbital_that_is_emptied_in_ωB97M-V": {"percent_on": {"C 2p": 62, "H 1s": 10, "Y 4d": 9, "C 2s": 8, "Cl 3p": 5, "beyond the free atoms' filled and partly filled shells": 5}, "rms_radius_Å": 1.6, "without_that_electron_it_is_a": "doublet"}, "notes": ["Y(vinyl)Cl2⁺ has 1 stretched or broken Y–H bond (3.23 Å).", "A spectrum is unlikely to show the adiabatic value, since that form is so unlike the neutral, and a barrier may lie between them.", "In the search's def2-SVP, the lowest form with the neutral's bonds is a doublet 1.3 eV higher, which may not be a minimum."]}, "attachment": {"vertical_electron_affinity": {"eV": {"ωB97M-V": 0.72, "PBE0-D3(BJ)": 0.88, "r²SCAN-D4": 0.92, "B2GP-PLYP-D3(BJ)": 0.81, "CCSD(T)": 0.81}, "agreement": "They agree on its sign, and span 0.20 eV (28% of ωB97M-V's).", "of_which_eV": {"spin–orbit": 0.0}}, "adiabatic_electron_affinity": {"eV": {"ωB97M-V": 0.99, "PBE0-D3(BJ)": 1.12, "r²SCAN-D4": 1.16, "B2GP-PLYP-D3(BJ)": 1.08, "CCSD(T)": 1.13}, "agreement": "They agree on its sign, and span 0.17 eV (17% of ωB97M-V's).", "of_which_eV": {"zero-point": 0.02, "spin–orbit": 0.0}}, "anion's_vertical_detachment_energy": {"eV": {"ωB97M-V": 1.2, "PBE0-D3(BJ)": 1.34, "r²SCAN-D4": 1.35, "B2GP-PLYP-D3(BJ)": 1.29, "CCSD(T)": 1.34}, "agreement": "They agree on its sign, and span 0.15 eV (13% of ωB97M-V's).", "of_which_eV": {"spin–orbit": 0.0}}, "the_ion's_relaxation_from_the_neutral's_structure_in_ωB97M-V_eV": -0.26, "the_extra_electron's_orbital_in_the_relaxed_anion_in_ωB97M-V": {"percent_on": {"Y 5s": 39, "Y 4d": 36, "beyond the free atoms' filled and partly filled shells": 21}, "rms_radius_Å": 2.2, "without_that_electron_it_is_a": "singlet"}}, "breaking": {"a_threshold_is": "The least energy that an electron has to bring, for two parts at rest in their lowest forms. An ion can appear later than that, since no barrier or rate of breaking is calculated, and attachment happens only at the molecule's resonances, which aren't calculated either. A negative threshold means that the step gives out energy. To break a bond into neutrals or an ion pair, an electron usually has to excite the molecule first, which can take several eV more than the energy given. Only the breaks that are listed were calculated, and another, such as one within a ligand or the loss of H2 or HX, may need less.", "breaks": [{"parts": [{"species": "YCl2", "name": "yttrium dichloride", "spins": {"YCl2": "doublet", "YCl2⁺": "singlet", "YCl2⁻": "singlet"}, "in_ωB97M-V_eV": {"adiabatic ionisation energy": 6.56, "adiabatic electron affinity": 1.59}}, {"species": "C2H3", "name": "vinyl radical", "spins": {"C2H3": "doublet", "C2H3⁺": "singlet", "C2H3⁻": "singlet"}, "in_ωB97M-V_eV": {"adiabatic ionisation energy": 8.45, "adiabatic electron affinity": 0.7}}], "thresholds": [{"bond dissociation energy at 0 K": "Y(vinyl)Cl2 → YCl2 + C2H3", "eV": {"ωB97M-V": 3.59, "PBE0-D3(BJ)": 3.4, "r²SCAN-D4": 3.34, "B2GP-PLYP-D3(BJ)": 3.47, "CCSD(T)": 3.53}, "agreement": "They agree on its sign, and span 0.25 eV (7% of ωB97M-V's).", "of_which_eV": {"zero-point": -0.1, "spin–orbit": 0.0}}, {"dissociative ionisation": "e⁻ + Y(vinyl)Cl2 → YCl2⁺ + C2H3 + 2 e⁻", "eV": {"ωB97M-V": 10.15, "PBE0-D3(BJ)": 9.97, "r²SCAN-D4": 9.86, "B2GP-PLYP-D3(BJ)": 10.09, "CCSD(T)": 10.17}, "agreement": "They agree on its sign, and span 0.31 eV (3% of ωB97M-V's).", "of_which_eV": {"zero-point": -0.09, "spin–orbit": 0.0}, "dissociation_energy_of_Y(vinyl)Cl2⁺_into_these_in_ωB97M-V_eV": 1.41}, {"dissociative ionisation": "e⁻ + Y(vinyl)Cl2 → YCl2 + C2H3⁺ + 2 e⁻", "eV": {"ωB97M-V": 12.04, "PBE0-D3(BJ)": 12.1, "r²SCAN-D4": 12.09, "B2GP-PLYP-D3(BJ)": 12.04, "CCSD(T)": 12.16}, "agreement": "They agree on its sign, and span 0.12 eV (1% of ωB97M-V's).", "of_which_eV": {"zero-point": -0.15, "spin–orbit": 0.0}, "dissociation_energy_of_Y(vinyl)Cl2⁺_into_these_in_ωB97M-V_eV": 3.3}, {"dissociative attachment": "e⁻ + Y(vinyl)Cl2 → YCl2⁻ + C2H3", "eV": {"ωB97M-V": 2.0, "PBE0-D3(BJ)": 2.04, "r²SCAN-D4": 2.15, "B2GP-PLYP-D3(BJ)": 1.94, "CCSD(T)": 1.89}, "agreement": "They agree on its sign, and span 0.26 eV (13% of ωB97M-V's).", "of_which_eV": {"zero-point": -0.12, "spin–orbit": 0.0}, "dissociation_energy_of_Y(vinyl)Cl2⁻_into_these_in_ωB97M-V_eV": 2.99}, {"dissociative attachment": "e⁻ + Y(vinyl)Cl2 → YCl2 + C2H3⁻", "eV": {"ωB97M-V": 2.89, "PBE0-D3(BJ)": 2.88, "r²SCAN-D4": 2.88, "B2GP-PLYP-D3(BJ)": 2.86, "CCSD(T)": 2.87}, "agreement": "They agree on its sign, and span 0.03 eV (1% of ωB97M-V's).", "of_which_eV": {"zero-point": -0.12, "spin–orbit": 0.0}, "dissociation_energy_of_Y(vinyl)Cl2⁻_into_these_in_ωB97M-V_eV": 3.88}, {"ion pair": "e⁻ + Y(vinyl)Cl2 → YCl2⁺ + C2H3⁻ + e⁻", "eV": {"ωB97M-V": 9.45, "PBE0-D3(BJ)": 9.45, "r²SCAN-D4": 9.4, "B2GP-PLYP-D3(BJ)": 9.49, "CCSD(T)": 9.51}, "agreement": "They agree on its sign, and span 0.11 eV (1% of ωB97M-V's).", "of_which_eV": {"zero-point": -0.11, "spin–orbit": 0.0}}]}, {"parts": [{"species": "Y(vinyl)Cl", "name": "chloro(vinyl)yttrium", "spins": {"Y(vinyl)Cl": "doublet", "Y(vinyl)Cl⁺": "singlet", "Y(vinyl)Cl⁻": "singlet"}, "in_ωB97M-V_eV": {"adiabatic ionisation energy": 5.91, "adiabatic electron affinity": 1.07}, "notes": ["Y(vinyl)Cl has 1 further Y–C contact at a bonding distance (2.64 Å) and 1 further Y–H contact at a bonding distance (2.36 Å)."]}, {"species": "Cl", "name": "chlorine atom", "spins": {"Cl": "doublet", "Cl⁺": "triplet", "Cl⁻": "singlet"}, "in_ωB97M-V_eV": {"adiabatic ionisation energy": 12.99, "adiabatic electron affinity": 3.59}}], "thresholds": [{"bond dissociation energy at 0 K": "Y(vinyl)Cl2 → Y(vinyl)Cl + Cl", "eV": {"ωB97M-V": 5.42, "PBE0-D3(BJ)": 5.3, "r²SCAN-D4": 5.38, "B2GP-PLYP-D3(BJ)": 5.35, "CCSD(T)": 5.36}, "agreement": "They agree on its sign, and span 0.12 eV (2% of ωB97M-V's).", "of_which_eV": {"zero-point": -0.03, "spin–orbit": -0.04}}, {"dissociative ionisation": "e⁻ + Y(vinyl)Cl2 → Y(vinyl)Cl⁺ + Cl + 2 e⁻", "eV": {"ωB97M-V": 11.33, "PBE0-D3(BJ)": 11.23, "r²SCAN-D4": 11.27, "B2GP-PLYP-D3(BJ)": 11.34, "CCSD(T)": 11.37}, "agreement": "They agree on its sign, and span 0.14 eV (1% of ωB97M-V's).", "of_which_eV": {"zero-point": -0.02, "spin–orbit": -0.04}, "dissociation_energy_of_Y(vinyl)Cl2⁺_into_these_in_ωB97M-V_eV": 2.59}, {"dissociative ionisation": "e⁻ + Y(vinyl)Cl2 → Y(vinyl)Cl + Cl⁺ + 2 e⁻", "eV": {"ωB97M-V": 18.41, "PBE0-D3(BJ)": 18.28, "r²SCAN-D4": 18.41, "B2GP-PLYP-D3(BJ)": 18.24, "CCSD(T)": 18.26}, "agreement": "They agree on its sign, and span 0.17 eV (1% of ωB97M-V's).", "of_which_eV": {"zero-point": -0.03, "spin–orbit": -0.01}, "dissociation_energy_of_Y(vinyl)Cl2⁺_into_these_in_ωB97M-V_eV": 9.66}, {"dissociative attachment": "e⁻ + Y(vinyl)Cl2 → Y(vinyl)Cl⁻ + Cl", "eV": {"ωB97M-V": 4.35, "PBE0-D3(BJ)": 4.37, "r²SCAN-D4": 4.56, "B2GP-PLYP-D3(BJ)": 4.32, "CCSD(T)": 4.13}, "agreement": "They agree on its sign, and span 0.43 eV (10% of ωB97M-V's).", "of_which_eV": {"zero-point": -0.05, "spin–orbit": -0.04}, "dissociation_energy_of_Y(vinyl)Cl2⁻_into_these_in_ωB97M-V_eV": 5.34}, {"dissociative attachment": "e⁻ + Y(vinyl)Cl2 → Y(vinyl)Cl + Cl⁻", "eV": {"ωB97M-V": 1.83, "PBE0-D3(BJ)": 1.78, "r²SCAN-D4": 1.81, "B2GP-PLYP-D3(BJ)": 1.85, "CCSD(T)": 1.84}, "agreement": "They agree on its sign, and span 0.07 eV (4% of ωB97M-V's).", "of_which_eV": {"zero-point": -0.03, "spin–orbit": 0.0}, "dissociation_energy_of_Y(vinyl)Cl2⁻_into_these_in_ωB97M-V_eV": 2.82}, {"ion pair": "e⁻ + Y(vinyl)Cl2 → Y(vinyl)Cl⁺ + Cl⁻ + e⁻", "eV": {"ωB97M-V": 7.74, "PBE0-D3(BJ)": 7.72, "r²SCAN-D4": 7.7, "B2GP-PLYP-D3(BJ)": 7.83, "CCSD(T)": 7.85}, "agreement": "They agree on its sign, and span 0.15 eV (2% of ωB97M-V's).", "of_which_eV": {"zero-point": -0.02, "spin–orbit": 0.0}}]}], "notes": ["In ωB97M-V the lowest dissociative ionisation here is e⁻ + Y(vinyl)Cl2 → YCl2⁺ + C2H3 + 2 e⁻, at 10.15 eV. It's the lowest in the other methods too.", "In ωB97M-V the lowest dissociative attachment here is e⁻ + Y(vinyl)Cl2 → Y(vinyl)Cl + Cl⁻, at 1.83 eV. It's the lowest in the other methods too."]}, "structures": [{"species": "Y(vinyl)Cl2", "spin": "singlet", "in_ωB97X-D3(BJ)": {"parts": [{"part": "Y", "count": 1, "Hirshfeld_charge_e": 0.81}, {"part": "vinyl", "count": 1, "distances_Å": {"Y–C": 2.269}, "Hirshfeld_charge_e": -0.18}, {"part": "Cl", "count": 2, "distances_Å": {"Y–Cl": 2.454}, "Hirshfeld_charge_e": -0.32}], "angles_degrees": {"C–Y–Cl": [118], "Cl–Y–Cl": [124]}, "zero_point_energy_eV": 1.156, "harmonic_wavenumbers_cm⁻¹": "33 49 77 108 316 336 353 392 546 912 930 1048 1231 1460 1671 2824 3169 3197", "atoms_Å": "Y 0.000 0.000 0.000; C -2.331 0.359 1.092; C -1.240 0.794 1.727; H -3.368 0.432 1.409; H -2.293 -0.160 0.101; H -1.393 1.285 2.683; Cl 0.611 1.570 -1.785; Cl 0.949 -2.254 0.213"}}, {"species": "Y(vinyl)Cl2⁺", "spin": "doublet", "⟨S²⟩_in_ωB97M-V": 0.76, "starts_relaxed": {"by the learned potential": 26, "by DFT": 8}, "in_ωB97X-D3(BJ)": {"parts": [{"part": "Y", "count": 1, "Hirshfeld_charge_e": 1.03, "Hirshfeld_spin": 0.09}, {"part": "vinyl", "count": 1, "distances_Å": {"Y–C": 2.556}, "Hirshfeld_charge_e": 0.36, "Hirshfeld_spin": 0.9}, {"part": "Cl", "count": 2, "distances_Å": {"Y–Cl": 2.374}, "Hirshfeld_charge_e": -0.2, "Hirshfeld_spin": 0.01}], "angles_degrees": {"C–Y–Cl": [102, 106], "Cl–Y–Cl": [118]}, "zero_point_energy_eV": 1.114, "harmonic_wavenumbers_cm⁻¹": "35 48 70 80 164 306 318 403 432 752 803 1023 1080 1389 1620 3072 3179 3196", "atoms_Å": "Y 0.000 0.000 0.000; C -3.012 -0.050 -0.436; C -2.445 0.103 0.739; H -3.614 -0.943 -0.642; H -2.904 0.654 -1.260; H -2.576 -0.309 1.737; Cl -0.022 0.260 -2.359; Cl 0.687 -2.085 0.883"}}, {"species": "Y(vinyl)Cl2⁻", "spin": "doublet", "⟨S²⟩_in_ωB97M-V": 0.75, "starts_relaxed": {"by the learned potential": 26, "by DFT": 8}, "in_ωB97X-D3(BJ)": {"parts": [{"part": "Y", "count": 1, "Hirshfeld_charge_e": 0.2, "Hirshfeld_spin": 0.88}, {"part": "vinyl", "count": 1, "distances_Å": {"Y–C": 2.326}, "Hirshfeld_charge_e": -0.39, "Hirshfeld_spin": 0.09}, {"part": "Cl", "count": 2, "distances_Å": {"Y–Cl": 2.526}, "Hirshfeld_charge_e": -0.4, "Hirshfeld_spin": 0.02}], "angles_degrees": {"C–Y–Cl": [112, 113], "Cl–Y–Cl": [113]}, "zero_point_energy_eV": 1.138, "harmonic_wavenumbers_cm⁻¹": "50 69 80 99 170 292 310 323 484 931 944 1066 1252 1458 1649 2953 3090 3131", "atoms_Å": "Y 0.000 0.000 0.000; C -1.989 -0.930 -1.665; C -1.715 -1.496 -0.484; H -2.777 -1.223 -2.363; H -1.413 -0.070 -2.053; H -2.348 -2.338 -0.199; Cl 1.868 -0.140 -1.695; Cl 0.797 -0.185 2.382"}}], "run_times": ["ωB97X-D3(BJ) relaxations of a neutral species, with its vibrations, and its single points in four functionals and with spin–orbit coupling, and its ions at that structure, its Hartree–Fock orbitals and its dipole in small fields, in PySCF (8 atoms): 403 s on 8 vCPUs (AMD EPYC).", "CCSD(T) in a quadruple-zeta basis, in PySCF, 6 runs (8 atoms): 134 to 1,969 s each on 16 vCPUs (AMD EPYC, Intel Xeon).", "search over the ions' shapes, conformers and spins, with the learned potential OrbMol-v2, 4 runs (3 to 8 atoms): 22 to 47 s each on 4 vCPUs (AMD EPYC).", "ωB97X-D3(BJ) relaxations of a cation, with its vibrations, and its single points in four functionals and with spin–orbit coupling, in PySCF (8 atoms): 884 s on 8 vCPUs (AMD EPYC).", "ωB97X-D3(BJ) relaxations of an anion, with its vibrations, and its single points in four functionals and with spin–orbit coupling, in PySCF (8 atoms): 827 s on 8 vCPUs (AMD EPYC).", "ωB97X-D3(BJ) relaxations of a neutral species, with its vibrations, and its single points in four functionals and with spin–orbit coupling, and its ions at that structure, its Hartree–Fock orbitals and its dipole in small fields, in PySCF, 4 runs (1 to 7 atoms): 20 to 804 s each on 4 vCPUs (AMD EPYC).", "CCSD(T) in a quadruple-zeta basis, in PySCF, 11 runs (3 to 7 atoms): 49 to 603 s each on 8 vCPUs (AMD EPYC, Intel Xeon).", "ωB97X-D3(BJ) relaxations of a cation, with its vibrations, and its single points in four functionals and with spin–orbit coupling, in PySCF, 4 runs (1 to 7 atoms): 14 to 414 s each on 4 vCPUs (AMD EPYC).", "ωB97X-D3(BJ) relaxations of an anion, with its vibrations, and its single points in four functionals and with spin–orbit coupling, in PySCF, 5 runs (1 to 7 atoms): 13 to 963 s each on 4 vCPUs (AMD EPYC, Intel Xeon).", "CCSD(T) in a quadruple-zeta basis, in PySCF, 6 runs (1 to 5 atoms): 6 to 20 s each on 4 vCPUs (AMD EPYC).", "search over shapes, conformers and spins, with the learned potential OrbMol-v2 (7 atoms): 31 s on 4 vCPUs (AMD EPYC).", "ωB97X-D3(BJ) relaxations of a neutral species, with a single point in ωB97M-V, in PySCF (7 atoms): 51 s on 4 vCPUs (AMD EPYC)."]}